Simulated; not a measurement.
{"formula": "Ca4Si3O9(OH)2", "space_group": "Ama2", "property": "orbital make-up of the electronic states", "method": {"name": "r²SCAN, with Löwdin's projections of the states", "program": "our DFT code", "known_error": "In our tests on 61 crystals, our DFT code and VASP agreed within 0.05 eV on a centre and 1 point on a share nine times in ten, but another choice of orbitals often changes a share by 10 to 60% of itself, and typically moves a centre by 0.1 eV, or by 0.3 for an early metal's d and 0.7 for a metal's p."}, "notes": ["Our DFT code projects the states on free atoms' orbitals, made orthogonal by Löwdin's method, and our own script averages over energy, so counts and shares are approximate.", "A shell's centre is the mean energy of the middle 80% of its filled states, over all its element's atoms, and its marks are the means around their 10% and 90% points. Its count includes its share of the bonds, so a formally empty shell has one too.", "What a shell has below the lowest energy that is counted, as in the 2s bands of N, O and F, is left out, so its count can be short.", "Energies are from the valence-band top, and states are counted down to −12 eV. A shell may have gaps between its marks, so its centre is a mean and needn't be a level. Weight in a distant band can pull a mark far out, and the centre too.", "The shares of the highest filled and the lowest empty state are means over any states that are degenerate with them. Those within 0.3 eV can differ, since a flatter band nearby can outweigh that state.", "The empty d shell of Ca is projected on for the shares, and not for the counts.", "The d shell of Ca is wide enough to take in part of the neighbours' states, so its weight in the filled states can be too high.", "The remaining notes are on the crystal's structure and ground state.", "The gap in r²SCAN is typically 20 to 30% too narrow, by our tests."], "caution": "Some of these results are doubtful; see the notes after them.", "structure": {"cell": {"a": 20.533, "b": 10.349, "c": 9.094}, "sites": [["Ca", "4a", 0, 0, 0], ["Ca", "4a", 0, 0, 0.4074], ["Ca", "4b", 0.25, 0.1166, 0.5203], ["Ca", "4b", 0.25, 0.3346, 0.2336], ["Ca", "8c", 0.1371, 0.0938, 0.2232], ["Ca", "8c", 0.1466, 0.0984, 0.8458], ["H", "4b", 0.25, 0.0085, 0.9991], ["H", "4b", 0.25, 0.4539, 0.7548], ["H", "8c", 0.1511, 0.3378, 0.7664], ["Si", "8c", 0.0037, 0.2136, 0.6908], ["Si", "8c", 0.1261, 0.3013, 0.5328], ["Si", "8c", 0.1269, 0.3831, 0.0431], ["O", "4b", 0.25, 0.0138, 0.8933], ["O", "4b", 0.25, 0.0462, 0.2703], ["O", "8c", 0.0252, 0.142, 0.2128], ["O", "8c", 0.0367, 0.1472, 0.8301], ["O", "8c", 0.0534, 0.3822, 0.121], ["O", "8c", 0.0585, 0.2168, 0.5532], ["O", "8c", 0.1101, 0.453, 0.5224], ["O", "8c", 0.1114, 0.4309, 0.8772], ["O", "8c", 0.1622, 0.2436, 0.0501], ["O", "8c", 0.1698, 0.2428, 0.4025], ["O", "8c", 0.1698, 0.2793, 0.6873], ["O", "8c", 0.1736, 0.4836, 0.1316]], "relaxed_in": "r²SCAN", "starting_structure": "a measured one from the Crystallography Open Database"}, "values": {"filled_shells": {"H 1s": {"electrons_per_atom": 0.3, "centre_eV": -5.61, "lower_mark_eV": -7.4, "upper_mark_eV": -3.6}, "Si 3p": {"electrons_per_atom": 0.9, "centre_eV": -3.79, "lower_mark_eV": -6.5, "upper_mark_eV": -1.7}, "O 2p": {"electrons_per_atom": 5.2, "centre_eV": -2.13, "lower_mark_eV": -5.2, "upper_mark_eV": -0.4}}, "shares_within_0.3_eV_of_the_valence_band_top_percent": {"O 2p": 95, "Ca 3d": 2, "Si 3p": 1, "the rest": 2}, "shares_within_0.3_eV_of_the_conduction_band_bottom_percent": {"Ca 3d": 7, "H 1s": 6, "O 2p": 4, "the rest": 82}, "shares_of_the_highest_filled_state_percent": {"O 2p": 96, "Ca 3d": 2, "Si 3p": 1, "the rest": 2}, "shares_of_the_lowest_empty_state_percent": {"Ca 3d": 6, "H 1s": 5, "O 2p": 2, "the rest": 86}}, "ground_state": {"method": "r²SCAN", "program": "our DFT code", "energy_above_hull_meV_per_atom": 1, "magnetic_order": "none"}, "notes_on_the_results": {"notes": ["The rest of the states lies in shells that aren't named, such as most elements' outer s, or in no orbital, as between the atoms. At the conduction-band bottom it is so large that the named shells are a poor description. Most metals' empty p shells aren't projected on, so their neighbours' counts and shares take in part of that weight."]}, "run_times": {"this_property": ["Our DFT code, r²SCAN single point with density of states, 2 runs (80 atoms, 48 k-points, 192-point k-mesh for the density of states): 3.9 to 4.3 min each on 16 vCPUs (AMD EPYC).", "Of these, the runs added for the analysis of the shells (methods run: r²SCAN) used 62 vCPU-minutes.", "Of these, the runs added for the analysis of the band edges (methods run: r²SCAN) used 69 vCPU-minutes.", "A calculation may also rest on runs that weren't added for it."]}}